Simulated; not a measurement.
{"formula": "HfCr2", "space_group": "Fd-3m", "property": "surface energy and work function", "of": {"face": "(1 0 0)", "terminations": ["2 Cr, with Hf at 0.93 Å beneath it as cut", "Hf, with 2 Cr at 0.93 Å beneath it as cut"]}, "method": {"name": "r²SCAN on a slab", "program": "dft", "known_error": "In our r²SCAN tests on four faces of Fe and Ni, work functions were 0.25 to 1.0 eV too low, and Fe's mean surface energy matched measurement; other magnets' are untested."}, "notes": ["The slab was started in the crystal's magnetic order, and no other was tried at the face.", "The surface stress is rough: in our test on one face of a metal, it went from 0.8 to 1.9 N/m with the mesh and the thickness.", "The moments are sizes, for each element's outermost atoms, however deep those lie. Each is within a sphere whose radius is about 0.4 of its atom's shortest bond, so a change in that bond at the face changes the value by that alone.", "The cut breaks 39.4 Hf–Cr (2.94 to 3.05 Å), 15.8 Cr–Cr (2.55 to 2.60 Å) and 7.9 Hf–Hf (3.13 Å) bonds per nm², for the two new faces together.", "The slab's two sides differ, so its energy and stress are their means, and any pair of numbers is in the order of the terminations.", "The slab is bare and stoichiometric. A learned potential (PET-OMat) chose its cut and starting positions, from which r²SCAN relaxed it, with its middle held. A reconstruction may have been missed, and no other thickness was tried.", "The values leave out spin–orbit coupling.", "The remaining notes are on the crystal's structure and ground state.", "r²SCAN puts the magnetic metals Cr, Fe and Co too low in energy beside many of their compounds, so one that has been made can seem unstable, most of all where that element is among its competing phases.", "r²SCAN can give a metal moments that are too large, or that the real one lacks, and can choose the wrong order."], "caution": "The crystal's structure or ground state is in some doubt; see the notes after the results.", "structure": {"origin_choice": 2, "cell": {"a": 7.223}, "sites": [["Hf", "8a", 0.125, 0.125, 0.125], ["Cr", "16d", 0.5, 0.5, 0.5]], "relaxed_in": "r²SCAN", "starting_structure": "a calculated one from the Materials Project", "slab": {"atoms": 24, "thickness_A": 14.8, "surface_cell": {"a": 5.04, "b": 5.04, "gamma": 90.0}}}, "values": {"mean_surface_energy_J_per_m2": 2.37, "work_function_eV": [4.12, 3.71], "mean_tensile_surface_stress_averaged_over_directions_N_per_m": -0.4, "outer_atoms_move_out_from_slab_middle_A": [{"Cr": 0.1}, {"Hf": -0.17}], "moment_within_spheres_of_topmost_atoms_μB": [{"Cr": 3.28}, {"Cr": 2.94}], "their_moment_within_spheres_in_the_crystal_μB": [{"Cr": 2.1}, {"Cr": 2.1}]}, "ground_state": {"method": "r²SCAN", "program": "dft", "energy_above_hull_meV_per_atom": 85, "magnetic_order": "antiferromagnetic"}, "notes_on_the_results": {"notes": ["Another cut of this face gives 2.32 J/m².", "The remaining notes are on the crystal's structure and ground state.", "In its magnetic order, a distortion strains the crystal by up to 2.7% and shifts atoms by up to 0.03 Å, which is averaged out in the structure that is given."]}, "run_times": {"this_property": ["The learned potential PET-OMat, first guess at the structure, which DFT may not use (12 atoms): 11 s on 4 vCPUs (Intel Xeon).", "The learned potential PET-OMat, screening and relaxations of candidate slabs, 4 runs (at most 96 atoms): from 47 s (1 face) to 5.1 min (7 faces) on 16 vCPUs (AMD EPYC), summing to 10 min.", "r²SCAN relaxation in a fixed cell, 6 runs (spin-polarised, cell with vacuum): from 4.6 min (24 atoms, 64 k-points, 8 steps) to 14 min (72 atoms, 24 k-points, 9 steps) on 16 vCPUs (AMD EPYC), summing to 55 min.", "r²SCAN relaxation in a fixed cell (72 atoms, 20 k-points, spin-polarised, cell with vacuum, 8 steps): 12 min on 32 vCPUs (AMD EPYC).", "r²SCAN single point, 12 runs (spin-polarised): from 40 s (12 atoms, 1,089 k-points) to 13 min (72 atoms, 42 k-points, cell with vacuum) on 16 vCPUs (AMD EPYC), summing to 64 min.", "r²SCAN single point, 2 runs (12 atoms, spin-polarised): 6 s (1,144 k-points) and 8 s (1,232 k-points) on one H100 GPU.", "Together these used 41 vCPU-hours and 15 s of an H100.", "These runs were for 7 cuts of its faces together."]}}